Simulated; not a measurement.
{"formula": "Ba2SrWO6", "space_group": "C2/m", "property": "Seebeck coefficient against doping and temperature", "of": {"carriers": "holes"}, "method": {"name": "Boltzmann equation at a constant relaxation time, on HSE06's bands with spin–orbit coupling, as our own script fitted them to its levels and r²SCAN's", "program": "The DFT code and BoltzTraP2 26.3.1", "known_error": "In our only tests with gaps over 1 eV in r²SCAN, on three oxides and TiCoSb, whose gaps reach 2.2 eV, it fell short of all 14 measured coefficients, typically by a third."}, "notes": ["BoltzTraP2 interpolated the bands from 290 k-points that symmetry leaves distinct, and misses further points near the edges by about 1 meV.", "Each mass is that of one parabolic band with as many holes and the same conductivity or Seebeck coefficient.", "The values without an axis are for grains of all orientations side by side. In so low a symmetry the axes are the conductivity's principal ones, which are found anew at each doping and temperature.", "While one sign of carrier conducts, the coefficient depends on how the relaxation time changes with energy, and not on its length. The second set of values has scattering in proportion to the density of states, which in doped crystals missed measurements by more, nearly always falling short, and sometimes had the wrong sign.", "Doping only moves the Fermi level in the static crystal's bands, which is crude at 10²¹ per cm³. Phonon drag and polarons are left out, and whether the crystal can be so doped or so heated isn't calculated.", "The remaining notes are on the crystal's structure and ground state.", "In a wide-gap oxide of Ti, V, Nb, Ta, Mo or W, the gap in r²SCAN is typically 0 to 15% below the measured edge of absorption, by our tests."], "caution": "Some of these results are doubtful; see the notes after them.", "structure": {"cell": {"a": 10.444, "b": 6.036, "c": 6.138, "beta": 125.03}, "sites": [["Ba", "4i", 0.2477, 0, 0.7409], ["Sr", "2a", 0, 0, 0], ["W", "2d", 0, 0.5, 0.5], ["O", "4i", 0.2815, 0, 0.2089], ["O", "8j", 0.0404, 0.2749, 0.3233]], "relaxed_in": "r²SCAN", "starting_structure": "a calculated one from the Materials Project"}, "values": {"net_doping_per_cm3": [1e+18, 1e+19, 1e+20, 1e+21], "seebeck_coefficient_microvolt_per_K": {"300 K": [679, 482, 292, 142], "600 K": [791, 593, 396, 207], "900 K": [847, 649, 451, 257]}, "seebeck_coefficient_with_scattering_by_density_of_states_microvolt_per_K": {"300 K": [580, 382, 190, 43], "600 K": [698, 500, 304, 123], "900 K": [770, 572, 374, 186]}, "seebeck_coefficient_by_axis_microvolt_per_K": {"best conducting": {"300 K": [661, 464, 274, 129], "600 K": [773, 575, 378, 190], "900 K": [824, 626, 428, 233]}, "second": {"300 K": [709, 511, 320, 152], "600 K": [800, 602, 404, 211], "900 K": [853, 655, 457, 263]}, "third": {"300 K": [693, 496, 306, 160], "600 K": [820, 622, 424, 236], "900 K": [882, 684, 486, 292]}}, "conductivity_over_relaxation_time_1e18_per_ohm_m_s": {"300 K": [0.0088, 0.087, 0.85, 6.9], "600 K": [0.0056, 0.056, 0.55, 5.0], "900 K": [0.0041, 0.041, 0.41, 3.8]}, "conductivity_over_relaxation_time_by_axis_1e18_per_ohm_m_s": {"best conducting": {"300 K": [0.015, 0.15, 1.4, 10], "600 K": [0.0082, 0.082, 0.8, 7.0], "900 K": [0.0055, 0.055, 0.54, 4.9]}, "second": {"300 K": [0.0068, 0.068, 0.67, 6.2], "600 K": [0.005, 0.05, 0.5, 4.6], "900 K": [0.0038, 0.038, 0.38, 3.6]}, "third": {"300 K": [0.0047, 0.047, 0.46, 4.0], "600 K": [0.0035, 0.035, 0.35, 3.3], "900 K": [0.003, 0.03, 0.3, 2.9]}}, "fermi_level_below_the_valence_band_top_eV": {"300 K": [-0.13, -0.07, -0.01, 0.07], "600 K": [-0.35, -0.23, -0.11, 0.02], "900 K": [-0.59, -0.41, -0.23, -0.05]}, "conductivity_mass_in_electron_masses": {"300 K": [3.2, 3.2, 3.3, 4.1], "600 K": [5.0, 5.0, 5.1, 5.7], "900 K": [6.9, 6.9, 6.9, 7.4]}, "seebeck_mass_in_electron_masses": {"300 K": [4.2, 4.2, 4.4, 5.6], "600 K": [5.0, 5.0, 5.0, 5.1], "900 K": [5.2, 5.2, 5.2, 5.2]}, "highest_power_factor_over_relaxation_time_1e10_W_per_m_K2_s": {"300 K": 14, "600 K": 21, "900 K": 25}, "doping_at_that_power_factor_per_cm3": {"300 K": 1e+21, "600 K": 1e+21, "900 K": 1e+21}, "seebeck_coefficient_at_that_power_factor_microvolt_per_K": {"300 K": 142, "600 K": 207, "900 K": 257}, "gap_of_these_bands_eV": 4.3}, "ground_state": {"method": "r²SCAN", "program": "dft", "energy_above_hull_meV_per_atom": 0, "magnetic_order": "none"}, "notes_on_the_results": {"notes": ["The bands are r²SCAN's, corrected by a fit to HSE06's own levels at 57 k-points. Near the edges the fit misses a point that is left out of it by about 2 meV, on average.", "The bands have a gap of 4.30 eV, against a gap of 3.30 eV in r²SCAN with spin–orbit coupling.", "Within 0.3 eV of their top, the valence bands have maxima at the zone-boundary point k = (0, 0, 0.5) (one valley), at the zone-boundary point k = (1, 0, 0) (one valley, 0.13 eV lower), at the zone-boundary point k = (1, 0, −0.5) (one valley, 0.14 eV lower), at a point near k = (0.38, 0, −0.37) (2 valleys, 0.20 eV lower) and further off at other points. Here k is in the reciprocal axes of the conventional cell. Valleys with a barrier of under 15 meV between them count as one.", "The highest power factor is sought among the dopings of 10¹⁷ to 10²¹ per cm³ that give the coefficient the carriers' own sign, and leave the Fermi level within 0.5 eV of the gap. At 300, 600 and 900 K it is still rising at one of those limits."]}, "run_times": {"this_property": ["r²SCAN+SOC single point with band energies, 7 runs (10 atoms, 4×4×4 k-mesh): from 9 s (bands at 10 k-points) to 16 s (bands at 104 k-points) on 16 vCPUs (AMD EPYC), summing to 88 s.", "Gaussian-process model of a hybrid's correction to the bands, 3 runs: 1 to 2 s each on 4 vCPUs (AMD EPYC), summing to 5 s.", "HSE06+SOC single point with band energies, 2 runs (10 atoms, 3×3×3 k-mesh, light settings): 44 s (bands at 20 k-points) and 55 s (bands at 27 k-points) on 16 vCPUs (AMD EPYC).", "BoltzTraP2, band interpolation and Boltzmann transport (10 atoms, 12 bands, 290 irreducible k-points): 8 s on 4 vCPUs (AMD EPYC).", "BoltzTraP2, band interpolation and search for valleys (10 atoms, 12 bands, 290 irreducible k-points): 4 s on 4 vCPUs (AMD EPYC).", "Together these used 51 vCPU-minutes."]}}